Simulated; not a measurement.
{"material": "amorphous Al₅₇Mg₃₃Si₁₀ oxide", "nominal_atomic_percent": {"Al": 23.9, "Mg": 13.84, "O": 58.07, "Si": 4.19}, "how_its_cells_were_made": "The learned potential PET-MAD-S 1.6 cooled 6 melts of about 100 atoms (starting temperature 3200 to 3500 K) at 70 to 77 K/ps, with its pressure corrected to DFT's, to 45% of their starting temperature, and then to 300 K in a few ps. VASP, in r²SCAN+rVV10 without spin, then relaxed each glass's atoms and volume at 0 K. Springs kept the hot anions from pairing. So fast a quench leaves more disorder than a real glass has, and the composition may really crystallise or unmix.", "cell": "Number 2 of 6. One cell's values scatter about the glass's.", "atoms_in_the_cell": {"Al": 24, "Mg": 14, "O": 58, "Si": 4}, "structure": {"method": "A learned potential's quench, last relaxed in r²SCAN+rVV10 by our DFT code.", "cubic_cell_side_angstrom": 10.419, "positions_angstrom": {"Al": [[7.12, 2.32, 1.39], [5.2, 4.6, 3.12], [8.79, 10.08, 9.25], [2.74, 3.7, 1.22], [6.9, 3.78, 9.2], [1.32, 3.41, 7.07], [3.84, 2.63, 8.61], [7.58, 9.74, 1.47], [3.12, 6.53, 1.21], [10.34, 4.52, 5.09], [3.71, 8.73, 3.24], [4.05, 8.52, 7.65], [1.23, 0.75, 7.84], [9.12, 8.23, 5.25], [4.88, 4.9, 10.22], [7.71, 10.19, 6.3], [7.91, 3.37, 6.2], [2.26, 1.1, 2.54], [3.12, 10.32, 10.06], [10.27, 3.03, 2.32], [3.04, 0.21, 5.41], [1.4, 6.82, 3.73], [2.76, 6.87, 9.08], [9.3, 7.72, 2.56]], "Mg": [[0.07, 0.21, 1.25], [5.26, 8.47, 0.09], [9.13, 5.21, 7.77], [10.3, 1.21, 5.0], [2.84, 3.45, 4.64], [6.22, 0.62, 9.21], [4.88, 4.65, 6.66], [8.19, 6.38, 10.1], [7.08, 1.71, 4.01], [8.11, 4.82, 2.34], [0.38, 5.5, 0.58], [4.23, 6.88, 5.25], [9.69, 2.84, 9.61], [1.4, 6.5, 6.65]], "O": [[2.71, 1.09, 8.79], [6.33, 3.26, 2.76], [4.27, 4.83, 4.6], [7.57, 8.36, 6.37], [5.71, 8.31, 8.21], [0.45, 2.29, 8.06], [2.04, 0.25, 1.01], [0.25, 9.81, 8.29], [3.96, 1.76, 5.38], [7.96, 7.78, 3.82], [1.39, 5.56, 4.88], [5.25, 8.14, 3.96], [8.72, 4.87, 5.77], [7.56, 6.34, 8.22], [5.1, 1.57, 7.8], [0.48, 1.41, 2.89], [3.76, 3.32, 10.27], [1.48, 0.51, 6.1], [9.13, 8.22, 9.24], [3.29, 6.88, 7.3], [0.98, 3.02, 5.33], [6.65, 4.94, 0.17], [3.73, 8.14, 1.62], [9.85, 4.33, 3.39], [9.25, 9.27, 1.81], [3.04, 10.35, 3.63], [10.35, 7.73, 3.96], [4.78, 10.39, 10.39], [9.11, 10.0, 5.25], [1.55, 6.45, 2.06], [9.47, 4.88, 9.69], [3.1, 8.74, 9.15], [9.57, 0.93, 10.19], [8.06, 3.43, 7.96], [9.06, 6.38, 1.5], [8.72, 3.04, 1.47], [2.75, 7.73, 4.29], [8.58, 2.19, 5.13], [4.39, 6.62, 10.06], [6.12, 3.15, 5.93], [2.24, 5.66, 10.27], [10.13, 7.69, 6.65], [1.07, 7.18, 8.63], [7.32, 9.76, 10.21], [3.06, 3.55, 7.27], [6.41, 5.89, 3.01], [4.05, 5.0, 1.73], [7.85, 0.32, 7.91], [0.48, 4.89, 7.09], [6.32, 0.59, 5.54], [5.76, 6.4, 6.33], [5.27, 4.18, 8.55], [6.71, 2.3, 10.14], [2.96, 2.7, 2.7], [6.59, 8.25, 1.72], [0.99, 3.57, 1.08], [3.93, 9.44, 6.24], [7.16, 0.79, 2.29]], "Si": [[6.68, 7.31, 7.3], [10.35, 8.21, 8.2], [6.5, 7.5, 3.17], [5.35, 1.71, 6.22]]}}, "density": {"method": "The volume that VASP's r²SCAN+rVV10 gave after the learned potential's quench.", "known_error": "It was 4% from the measured density (root mean square) in 45 oxide glasses and dense films.", "g_per_cm3": 2.98}, "thermal_conductivity": {"method": "Calculated by the harmonic theory of Allen and Feldman, in r²SCAN+rVV10 without spin, by our plane-wave PAW DFT code. That relaxed the cell's atoms again at its volume, to 0.003 eV/Å, and found its force constants by perturbation theory, at 500 eV and Γ. They were interpolated to 4×4×4 wavevectors, with the long-ranged forces of the Born charges. A mode's diffusivity sums its couplings to the others by the heat flux, and we gave that sum's delta function a Gaussian's standard deviation of 1.4 meV, which is four spacings of the lower half of the modes. The modes have Bose–Einstein statistics, and the structure is frozen at every temperature. Anharmonicity, the long free paths of sound waves, any electrons' heat and a film's interfaces are left out.", "known_error": "It usually reads low, and it failed its check on films. For about 55 bulk oxide glasses at room temperature, it gave a median 0.8 of the measured value, and 0.65 to 1.1 for eight in ten. About a quarter of those were measured as diffusivities, which we multiplied by our own heat capacities. For 19 oxide and nitride films the median was 0.8 too, but that range was 0.5 to 1.6, and it predicted the changes between one laboratory's films no better than assuming none. In–Zn and In–Ga–Zn oxides read 0.45 to 0.75, and no oxide of Hf or Zr could be checked. Other temperatures are nearly unchecked, and the cold values can be much lower still, as Si₃N₄'s was at 100 K.", "at_300_k_w_per_m_k": 1.37, "along_x_y_and_z_at_300_k_w_per_m_k": [1.41, 1.33, 1.36], "by_temperature_w_per_m_k": {"100 K": 0.581, "150 K": 0.887, "200 K": 1.1, "250 K": 1.26, "300 K": 1.37, "400 K": 1.5, "500 K": 1.58, "600 K": 1.63}}, "dielectric_response": {"method": "Perturbation theory in r²SCAN+rVV10 by our DFT code, on a shifted 2×2×2 mesh, with the ions' part from the harmonic modes at Γ. One soft mode can dominate that part in a cell.", "known_error": "These weren't themselves checked against measurements. In 356 oxide cells both constants were a median 2% above those of a method in VASP, whose static constant erred by about 25% against measured oxides. That one was 1.6 to 1.8 times too high for five of nine films with much La or Zr, and only 0.4 to 0.6 of the four highest measured constants, those of Nb₂O₅, SrTa₂O₆, LaLuO₃ and a bismuth borate.", "electronic_dielectric_constant": 2.73, "static_dielectric_constant": 8.65, "mean_born_charges_e": {"Al": 2.63, "Mg": 2.03, "O": -1.79, "Si": 3.06}}, "run_times": ["r²SCAN+rVV10 relaxation, perturbation theory with a field and Allen–Feldman sums in our DFT code (100 atoms): 380 s on 16 vCPUs (AMD EPYC)."]}